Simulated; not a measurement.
{"formula": "FrMoCl6", "space_group": "C2/c", "property": "electric field gradients and quadrupole couplings", "method": {"name": "r²SCAN+U+rVV10 (U = 2.7 eV on Mo)", "program": "dft", "known_error": "In our tests on 74 crystals, none a known magnet or with a U, 83 quadrupole couplings lay typically 10% from the measured ones, but small ones can be far off, and in four salts with nearly degenerate d orbitals Fe's Mössbauer splittings were mostly 1.6 to 3 times too large."}, "notes": ["The gradients are for atoms at rest. Vzz is the tensor's principal value of largest size. A coupling is the size of eQVzz/h, for the isotope's tabulated quadrupole moment Q (Stone, IAEA, INDC(NDS)-0833, 2021). A site's number counts its element's sites in the structure's order.", "We haven't compared a gradient at Fr with measurement, so the known error doesn't cover it.", "The gradients are those of the magnetic state, whose order, uneven filling of the orbitals or slight distortion can give a site a gradient or an asymmetry that the structure's symmetry forbids. Where it makes a site's atoms differ, the largest is given. An NQR line leaves out the hyperfine field of that order, which would split it.", "The values leave out spin–orbit coupling.", "The remaining notes are on the crystal's structure and ground state.", "Nearly all the compounds of Fr from which the hull is built are copies of like elements' compounds, so a missing competing phase is likelier than usual.", "r²SCAN+U+rVV10 can choose the wrong magnetic order, or give one to a crystal that really has none."], "caution": "The crystal's structure or ground state is in some doubt; see the notes after the results.", "values": {"sites": {"Fr": {"Vzz_1e21_V_per_m2": -5.8, "asymmetry": 0.01}, "Mo": {"Vzz_1e21_V_per_m2": 14.2, "asymmetry": 0.55, "isotope": "95Mo", "quadrupole_coupling_size_MHz": 7.54, "highest_NQR_line_MHz": 2.15}, "Cl1": {"Vzz_1e21_V_per_m2": 11.4, "asymmetry": 0.28, "Vzz_axis": "towards a neighbouring Mo", "isotope": "35Cl", "quadrupole_coupling_size_MHz": 22.5, "highest_NQR_line_MHz": 11.4}, "Cl2": {"Vzz_1e21_V_per_m2": 11.2, "asymmetry": 0.43, "Vzz_axis": "towards a neighbouring Mo", "isotope": "35Cl", "quadrupole_coupling_size_MHz": 22.2, "highest_NQR_line_MHz": 11.4}, "Cl3": {"Vzz_1e21_V_per_m2": 12.2, "asymmetry": 0.53, "Vzz_axis": "towards a neighbouring Mo", "isotope": "35Cl", "quadrupole_coupling_size_MHz": 24.2, "highest_NQR_line_MHz": 12.6}}}, "structure": {"cell": {"a": 12.064, "b": 6.24, "c": 12.328, "beta": 101.55}, "sites": [["Fr", "4e", 0, 0.1095, 0.25], ["Mo", "4c", 0.25, 0.25, 0], ["Cl", "8f", 0.0806, 0.3906, 0.9001], ["Cl", "8f", 0.155, 0.0579, 0.5398], ["Cl", "8f", 0.2148, 0.4167, 0.1612]], "relaxed_in": "r²SCAN+U+rVV10 (U = 2.7 eV on Mo)", "starting_structure": "a guess, made by putting other elements into another crystal's structure, with its cell estimated from like compounds, by learned potentials and a fit to DFT's volumes"}, "ground_state": {"method": "r²SCAN+U+rVV10", "program": "dft", "energy_above_hull_meV_per_atom": 3, "magnetic_order": "ferromagnetic", "kind_of_order_is_decided_in_this_method": false}, "notes_on_the_results": {"notes": ["By Löwdin's projections, Cl1's p orbital along the axis of Vzz holds 1.66 electrons, and the two across it 1.85 each on average; Cl2's p orbital along the axis of Vzz holds 1.66 electrons, and the two across it 1.85 each on average; Cl3's p orbital along the axis of Vzz holds 1.66 electrons, and the two across it 1.87 each on average. These counts move charge from anions to cations, so they compare only between sites with like neighbours, and to about 0.03 electron. In our tests such counts followed large changes of a gradient, but not always those of about 10%.", "The remaining notes are on the crystal's structure and ground state.", "The magnetic order is undecided, since the lowest states are too close to rank with confidence.", "The gap depends on the order: in r²SCAN+U+rVV10 and on the same k-points, another state, with opposed spins and no net moment, has a gap that is 0.11 eV wider.", "The electrons with a U may settle in several states, and this is the lowest that a search found in this cell.", "The gap in r²SCAN+U+rVV10 may be too narrow, but a U on Mo or W can also open a gap in a crystal that is really a metal."]}, "run_times": {"this_property": ["r²SCAN+U+rVV10 single point with electric field gradients (16 atoms, 96 k-points, spin-polarised): 73 s on 16 vCPUs (Intel Xeon).", "r²SCAN+U+rVV10 single point (16 atoms, 96 k-points, spin-polarised): 84 s on 16 vCPUs (Intel Xeon).", "Together these used 42 vCPU-minutes."]}}